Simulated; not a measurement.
{"subject": "SiGe with Mg on 1.56% of the Ge sites (3.7×10²⁰ cm⁻³)", "series": ["Dopants on 1.56% of the Ge sites of SiGe (3.7×10²⁰ cm⁻³)", "Mg on Ge in SiGe"], "host": {"name": "SiGe", "space_group": "F-43m", "conventional_vectors_ang": {"a": [5.547, 0.0, 0.0], "b": [0.0, 5.547, 0.0], "c": [0.0, 0.0, 5.547]}, "about": "Its lattice was relaxed beforehand in our DFT code, with r²SCAN. It's an ordered model of an alloy whose real crystals are usually disordered.", "conduction_edge_at": "0.83 of the way from Γ to X", "valence_edge_at": "Γ"}, "cell": {"about": "One neutral dopant in a periodic cell with the undoped lattice, so the dopants form an ordered array, all of them substitutional, with no pairs, clusters or compensating defects. It doesn't show whether so much can be dissolved, or how much of it would be active in a real sample. In particular, one neutral dopant can't form a negative DX centre by taking another's electron.", "formula": "Ge63Si64Mg", "nearest_dopants_apart_ang": 15.7, "vectors_ang": [[0.0, 11.094, 11.094], [11.094, 0.0, 11.094], [11.094, 11.094, 0.0]]}, "structure": {"method": "r²SCAN in VASP 6.6.1 (our patched build), on a k-mesh of 3×3×3, through Γ, with our own optimiser. PBEsol first relaxed 6 starts with no symmetry in a cell of 64 atoms: the dopant on its site, with its neighbours moved out or in, with a bond broken in either of two ways, and shaken. r²SCAN then relaxed the lowest few there, each with the symmetry that it nearly had, and the best once more with no symmetry and a bond stretched. The lowest, and up to three others that might be lower at this concentration, were then relaxed in this cell. A form with less symmetry is taken only if it's lower by about 0.03 eV. In r²SCAN, a dopant whose valence differs from the replaced atom's began with a moment, and unless one is given lost it, or was lower without it. A hybrid's own relaxation, which wasn't run, might trap a carrier that this leaves free.", "site": "Ge site, beside 4 Si", "point_group": "-43m", "keeps_the_site's_symmetry": true, "dopant's_move_ang": 0.0, "bonds_ang": ["Si 2.527", "Si 2.527", "Si 2.527", "Si 2.527"], "the_replaced_atom's_bonds_ang": ["Si 2.402", "Si 2.402", "Si 2.402", "Si 2.402"], "atoms_near_the_dopant_ang": ["Mg 0.000 0.000 0.000", "Si 1.459 -1.459 -1.459", "Si -1.459 1.459 -1.459", "Si -1.459 -1.459 1.459", "Si 1.459 1.459 1.459", "Ge 2.789 2.789 0.008", "Ge -2.789 -2.789 0.008", "Ge 2.789 0.008 2.789", "Ge -0.008 -2.789 2.789", "Ge -2.789 0.008 -2.789", "Ge -0.008 2.789 -2.789", "Ge 0.008 2.789 2.789", "Ge -2.789 -0.008 2.789", "Ge -2.789 2.789 -0.008", "Ge 0.008 -2.789 -2.789", "Ge 2.789 -0.008 -2.789", "Ge 2.789 -2.789 -0.008"]}, "lattice_strain": {"method": "r²SCAN in VASP 6.6.1 (our patched build): the doped cell's stress, less the undoped cell's and corrected for the plane waves' cutoff and the forces left on its atoms, over the host's stiffness. This is the strain that would free the cell, to first order, averaged over the dopant's orientations. It includes the free carriers' own effect. The bands below are at the undoped lattice, and the gap's further change is the undoped host's under this strain, in r²SCAN.", "known_error": "Against measured lattices, for 17 dopants in Si, Ge, diamond, GaAs, GaSb and two oxides, the median error in the strain over the dopants' density was 0.25 Å³, or 9%, with every sign right, which passed our check. In those oxides, Nb's in SrTiO₃ was 1% too large, and Sn's in In₂O₃ 37% too small. It has no layered host.", "mean_linear_strain_percent": 0.131, "linear_strain_over_the_dopants'_density_ang3": 3.57, "gap's_further_change_eV": 0.006}, "bands": {"method": "Each method is a self-consistent run in VASP 6.6.1 (our patched build) on the structure above, with a Gaussian smearing of 0.08 eV and no spin–orbit coupling. Our own script unfolds its orbitals by projecting them on the host's Bloch states. A doped cell's band edge is where most of the weight of the host's edge state has gone, so the dopant's own states may lie in the gap beyond it. Where the dopant splits degenerate states, an edge or valley is the mean of those that fold onto one k-point of the cell. Changes are from the same cell with no dopant, and an edge's own shift is against the mean potential at the cores of the host's atoms beyond the dopant's neighbours. A share on an atom is that of the weight within all the atoms' spheres. Carriers count as free where over half of their orbital (or 35%, if that gives a whole number of them) lies on the host's few states nearest the edge, or nearly all on its nearest dozen, and the edge itself holds some. Two filled orbitals that share one such state evenly count as one. The plane waves reach 330 eV, with the PAW files Ge_GW, Mg_GW and Si_GW. Levels are from the doped cell's valence edge, and their ranges are over the k-points that were run. The dopant's own are the states with over a quarter of their weight on it, within the energies that were looked at. For these levels, an edge that isn't well defined is taken as the undoped cell's, aligned by the potential at the cores, or, in a cell with no free carriers or partly filled band, as its lowest empty level, if that is higher.", "known_error": "Which of a dopant's carriers are bound, and its own levels, weren't checked against measurements, and one dopant in a cell can't be a mixture of charge states. Mo on 6.25% of In₂O₃'s In sites has no free electrons here in HSE06, though measured Mo-doped films have 2 to 5×10²⁰ cm⁻³. In our tests on F in ZnO and Al in Si, a cutoff of 620 eV with finer grids moved the meta-GGAs' change of gap, Fermi level and mass by at most 1%. For Al in 54 atoms of Si, a finer k-mesh moved HSE06's by 3%, 1% and under 1%. The array's shape matters. For 147 dopants in two shapes of cell, scaled to one concentration, r²SCAN's change of gap differed by a median of 0.012 eV (28% of it), and for one in ten by over 0.04 eV, or more than its own size.", "r²SCAN, a meta-GGA": {"k_mesh": "5×5×5, through Γ", "spin": "It was started with a moment, and the array's moments are all parallel. An edge's level is the two spins' mean.", "outcome": "The dopant mixes so strongly with the host's valence band that its holes are neither clearly free nor clearly bound, so they are given no number, Fermi level or mass.", "moment_bohr_magnetons": {"cell": 1.28, "in_the_dopant's_sphere": 0.04, "in_its_neighbours'": 0.24}, "undoped_gap_eV": 0.774, "conduction_edge": {"shift_eV": 0.034, "weight_kept_percent": 98, "on_the_dopant_percent": 0.2, "minority_spin_over_majority_eV": 0.007}, "valence_edge": {"note": "It isn't well defined, since the dopant spreads its weight over levels that lie well apart.", "split_in_the_minority_spin_between": [{"shift_eV": -0.248, "weight_percent": 44}, {"shift_eV": 0.296, "weight_percent": 55}]}, "next_valleys": [{"band": "conduction", "at": "L", "from_the_edge_when_undoped_eV": 0.421, "change_eV": -0.005}], "impurity_bands_in_the_gap": [{"spin": "minority", "mean_eV": 0.13, "range_eV": [-0.02, 0.3], "filled_percent": 19, "on_the_dopant_percent": 4, "on_its_neighbours_percent": 27, "can_hold_electrons": 2}], "energies_looked_at_eV": [-1.1, 2.6]}, "TASK, a meta-GGA made for band gaps": {"k_mesh": "5×5×5, through Γ", "spin": "It was started with a moment, and the array's moments are all parallel. An edge's level is the two spins' mean.", "outcome": "The dopant mixes so strongly with the host's valence band that its holes are neither clearly free nor clearly bound, so they are given no number, Fermi level or mass.", "moment_bohr_magnetons": {"cell": 1.41, "in_the_dopant's_sphere": 0.04, "in_its_neighbours'": 0.28}, "undoped_gap_eV": 1.105, "conduction_edge": {"shift_eV": 0.035, "weight_kept_percent": 98, "on_the_dopant_percent": 0.1, "minority_spin_over_majority_eV": 0.01}, "valence_edge": {"note": "It isn't well defined, since the dopant spreads its weight over levels that lie well apart.", "split_in_the_minority_spin_between": [{"shift_eV": -0.281, "weight_percent": 42}, {"shift_eV": 0.323, "weight_percent": 56}]}, "next_valleys": [{"band": "conduction", "at": "L", "from_the_edge_when_undoped_eV": 0.541, "change_eV": -0.007}], "impurity_bands_in_the_gap": [{"spin": "minority", "mean_eV": 0.15, "range_eV": [-0.01, 0.32], "filled_percent": 17, "on_the_dopant_percent": 4, "on_its_neighbours_percent": 28, "can_hold_electrons": 2}], "energies_looked_at_eV": [-1.0, 2.9]}, "LAK, a meta-GGA made for gaps and bonding": {"k_mesh": "5×5×5, through Γ", "spin": "It was started with a moment, and the array's moments are all parallel. An edge's level is the two spins' mean.", "outcome": "The dopant mixes so strongly with the host's valence band that its holes are neither clearly free nor clearly bound, so they are given no number, Fermi level or mass.", "moment_bohr_magnetons": {"cell": 1.68, "in_the_dopant's_sphere": 0.05, "in_its_neighbours'": 0.33}, "undoped_gap_eV": 1.111, "conduction_edge": {"shift_eV": 0.034, "weight_kept_percent": 98, "on_the_dopant_percent": 0.2, "minority_spin_over_majority_eV": 0.009}, "valence_edge": {"note": "It isn't well defined, since the dopant spreads its weight over levels that lie well apart.", "split_in_the_minority_spin_between": [{"shift_eV": -0.225, "weight_percent": 49}, {"shift_eV": 0.339, "weight_percent": 50}]}, "next_valleys": [{"band": "conduction", "at": "L", "from_the_edge_when_undoped_eV": 0.451, "change_eV": -0.005}], "impurity_bands_in_the_gap": [{"spin": "minority", "mean_eV": 0.19, "range_eV": [0.08, 0.34], "filled_percent": 11, "on_the_dopant_percent": 5, "on_its_neighbours_percent": 29, "can_hold_electrons": 2}], "energies_looked_at_eV": [-0.9, 2.9]}, "no_result": {"HSE06": "It wasn't run in this cell."}}, "run_times": ["PBEsol relaxation of a doped cell in VASP, 6 runs (64 atoms): 207 to 317 s each on 8 vCPUs (AMD EPYC, Intel Xeon).", "r²SCAN relaxation of a doped cell in VASP (64 atoms): 349 s on 16 vCPUs (AMD EPYC).", "r²SCAN relaxation of a doped cell in VASP, 2 runs (64 to 128 atoms): 933 to 1,300 s each on 32 vCPUs (AMD EPYC).", "r²SCAN stress of the doped cell in VASP (128 atoms): 4,775 s on 32 vCPUs (AMD EPYC).", "r²SCAN stress of the undoped cell in VASP (128 atoms): 1,662 s on 32 vCPUs (AMD EPYC).", "r²SCAN bands of the doped cell in VASP (128 atoms): 2,988 s on 32 vCPUs (Intel Xeon).", "r²SCAN bands of the undoped cell in VASP (128 atoms): 986 s on 32 vCPUs (AMD EPYC).", "r²SCAN bands of the undoped cell with carriers in a uniform background in VASP (128 atoms): 1,625 s on 32 vCPUs (AMD EPYC).", "TASK bands of the doped cell in VASP (128 atoms): 3,469 s on 32 vCPUs (AMD EPYC).", "TASK bands of the undoped cell in VASP (128 atoms): 1,532 s on 32 vCPUs (AMD EPYC).", "TASK bands of the undoped cell with carriers in a uniform background in VASP (128 atoms): 2,264 s on 32 vCPUs (AMD EPYC).", "LAK bands of the doped cell in VASP (128 atoms): 3,997 s on 32 vCPUs (AMD EPYC).", "LAK bands of the undoped cell in VASP (128 atoms): 1,503 s on 32 vCPUs (AMD EPYC)."]}